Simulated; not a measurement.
{"formula": "C12H18N2S4", "space_group": "P2_1/c", "property": "spin–orbit splittings at the band edges", "method": {"name": "r²SCAN with spin–orbit coupling", "program": "dft", "known_error": "In our tests on 11 semiconductors with no atom heavier than tellurium, r²SCAN's split-off energies were typically 5% under the measured ones (in Carrier and Wei, arXiv:cond-mat/0403409), while its gaps are usually too narrow, and its spin splittings have had only one test against measurement (Sakano et al., arXiv:1205.3005)."}, "notes": ["The bands, and so the gap, were made self-consistent with spin–orbit coupling, with no atom moved.", "The crystal has an inversion, which with time reversal keeps every level twofold, so no band's spins are split.", "Coordinates of k are in the reciprocal axes of the conventional cell.", "The remaining notes are on the crystal's structure and ground state.", "In a crystal of molecules, the gap in r²SCAN+rVV10 was typically 35 to 45% narrower than by G₀W₀ in our tests."], "structure": {"cell": {"a": 8.094, "b": 10.299, "c": 9.706, "beta": 119.19}, "sites": [["C", "4e", 0.051, 0.017, 0.4659], ["C", "4e", 0.2416, 0.5367, 0.0128], ["C", "4e", 0.2603, 0.0267, 0.9586], ["C", "4e", 0.2576, 0.5226, 0.7336], ["C", "4e", 0.2166, 0.1923, 0.1293], ["C", "4e", 0.3199, 0.158, 0.0388], ["H", "4e", -0.0025, 0.0884, 0.3713], ["H", "4e", 0.1085, 0.0222, 0.8775], ["H", "4e", 0.0674, 0.2132, 0.0466], ["H", "4e", 0.2921, 0.5996, 0.1161], ["H", "4e", 0.3338, 0.0028, 0.8928], ["H", "4e", 0.2887, 0.2329, 0.9493], ["H", "4e", 0.3458, 0.0398, 0.5364], ["H", "4e", 0.2751, 0.2182, 0.6964], ["H", "4e", 0.4729, 0.1595, 0.1177], ["N", "4e", 0.2176, 0.0953, 0.2387], ["S", "4e", 0.2483, 0.6402, 0.8621], ["S", "4e", 0.3228, 0.6017, 0.6047]], "relaxed_in": "r²SCAN+rVV10", "starting_structure": "a measured one from the Crystallography Open Database"}, "values": {"r²SCAN_gap_without_the_coupling_eV": 3.96, "r²SCAN_gap_with_the_coupling_eV": 3.96, "valence_top_at": "zone-boundary point k = (0.5, 0, 0)", "conduction_bottom_at": "near k = (0.21, 0.17, 0.33)", "valence_spin_splitting_meV": 0, "valence_spin_splitting_coefficient_α_eV_Å": 0, "conduction_spin_splitting_meV": 0, "conduction_spin_splitting_coefficient_α_eV_Å": 0}, "ground_state": {"method": "r²SCAN+rVV10", "program": "dft", "energy_above_hull_meV_per_atom": 178, "magnetic_order": "none"}, "notes_on_the_results": {"notes": ["Without the coupling, neither edge is a threefold level that lies clear of the other bands, so no split-off energy is given.", "The remaining notes are on the crystal's structure and ground state.", "Its volume ends 8% smaller than in the measured structure from which it began. The calculation leaves out thermal and zero-point expansion.", "Another structure of this formula, in space group P2_1/c too, made of separate C₆H₉NS₂ molecules, lies 65 meV per atom below the crystal."]}, "run_times": {"this_property": ["r²SCAN single point, 2 runs (72 atoms): 6 s (16 k-points) and 13 s (60 k-points) on 16 vCPUs.", "r²SCAN single point with band energies, 2 runs (72 atoms, 16 k-points): 13 s (bands at 45 k-points) and 17 s (bands at 70 k-points) on 16 vCPUs (AMD EPYC).", "r²SCAN+SOC single point with band energies (72 atoms, 16 k-points, with a search for the band edges over many further k-points): 41 s on 16 vCPUs (Intel Xeon).", "Together these used 24 vCPU-minutes."]}}